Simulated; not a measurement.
{"formula": "Ag3As", "space_group": "I4/mmm", "property": "orbital make-up of the electronic states", "method": {"name": "r²SCAN, with Löwdin's projections of the states", "program": "our DFT code", "known_error": "In our tests on 61 crystals, our DFT code and VASP agreed within 0.05 eV on a centre and 1 point on a share nine times in ten, but another choice of orbitals often changes a share by 10 to 60% of itself, and typically moves a centre by 0.1 eV, or by 0.3 for an early metal's d and 0.7 for a metal's p."}, "notes": ["Our DFT code projects the states on free atoms' orbitals, made orthogonal by Löwdin's method, and our own script averages over energy, so counts and shares are approximate.", "A shell's centre is the mean energy of the middle 80% of its filled states, over all its element's atoms, and its marks are the means around their 10% and 90% points. Its count includes its share of the bonds, so a formally empty shell has one too.", "Energies are from the Fermi level, and states are counted down to −12 eV, or −17 for As 4s and As 4p. A shell may have gaps between its marks, so its centre is a mean and needn't be a level. Weight in a distant band can pull a mark far out, and the centre too.", "Densities of states are of both spins, and are converged to about 5%, except beside narrow peaks and in dips. Those at the Fermi level are averaged over about 0.1 eV, so beside a steep edge they take in its tail."], "caution": "Some of these results are doubtful; see the notes after them.", "structure": {"cell": {"a": 4.138, "c": 8.323}, "sites": [["Ag", "2a", 0, 0, 0], ["Ag", "4d", 0, 0.5, 0.25], ["As", "2b", 0, 0, 0.5]], "relaxed_in": "r²SCAN", "starting_structure": "a calculated one from the Alexandria database"}, "values": {"filled_shells": {"Ag 4d": {"electrons_per_atom": 9.9, "centre_eV": -4.96, "lower_mark_eV": -6.2, "upper_mark_eV": -3.6}, "As 4s": {"electrons_per_atom": 1.9, "centre_eV": -10.95, "lower_mark_eV": -12.0, "upper_mark_eV": -3.5}, "As 4p": {"electrons_per_atom": 4.0, "centre_eV": -3.5, "lower_mark_eV": -6.5, "upper_mark_eV": -0.8}}, "states_at_the_fermi_level_per_eV_per_atom": 0.26, "mean_states_per_eV_per_atom_in_ranges_from_the_fermi_level": {"−1.5 to 0 eV": 0.3, "−0.3 to 0 eV": 0.23, "0 to 0.3 eV": 0.31, "0 to 1.5 eV": 0.28}, "shares_at_the_fermi_level_percent": {"As 4p": 43, "Ag 4d": 12, "As 4s": 3, "the rest": 42}, "states_at_the_fermi_level_per_eV_per_atom_of_its_element": {"Ag 4d": 0.041, "As 4s": 0.034, "As 4p": 0.45}}, "ground_state": {"method": "r²SCAN", "program": "our DFT code", "energy_above_hull_meV_per_atom": 102, "magnetic_order": "none"}, "notes_on_the_results": {"notes": ["Within 1.5 eV of the Fermi level the density of states, per eV and atom and averaged over about 0.1 eV, is highest (0.44) at the lower end of that range. Within 1.5 eV of the Fermi level it is lowest (0.14) at the upper end of that range.", "The rest of the states lies in shells that aren't named, such as most elements' outer s, or in no orbital, as between the atoms. At the Fermi level it is so large that the named shells are a poor description. Most metals' empty p shells aren't projected on, so their neighbours' counts and shares take in part of that weight.", "The remaining notes are on the crystal's structure and ground state.", "Another structure of this formula, one built by analogy with a form of Ag₃Sb, in space group Pmmn, lies 16 meV per atom below the crystal."]}, "run_times": {"this_property": ["Our DFT code, r²SCAN single point with density of states (4 atoms, 10×10×10 k-mesh, 18×18×18 k-mesh for the density of states): 46 s on 4 vCPUs (Intel Xeon)."]}}